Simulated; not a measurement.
{"material": "amorphous La₀.₆B₀.₄O₁.₅ on monolayer WS₂", "family": "amorphous insulators on monolayer channels", "design": {"channel": "WS2", "host": "La", "guest": "B", "share": 0.4, "nitrogen": 0}, "what": "one periodic stack of amorphous La₀.₆B₀.₄O₁.₅ and monolayer WS₂, with two interfaces", "formula": "La28W12B18H8O73S24", "method": "A stack is periodic, with one perfect trigonal prismatic sheet of 12 formula units between the two faces of a film of the insulator. The film was melted and quenched alone by the learned potential PET-MAD, with every mass set to 25 u, and four hydrogens on each face, which extra anions balance (two H₂O in an oxide). Restraints kept it within 21 Å, the anions apart, and each hydrogen on an anion near its face. That potential, with D3's dispersion, laid the sheet on the film and set the stack's height. Then r²SCAN+rVV10 relaxed its atoms for up to about eight steps at Γ, and r²SCAN at one other k-point lined up the sheet and the film's middle by the potentials at their atoms. The insulator's edges are medians over 6 cells of the glass alone, which PET-MAD quenched and r²SCAN relaxed. They are from PBE0 with 1/ε∞ of exact exchange, in one snapshot of PET-MAD's zero-point and 300 K vibrations. The sheet is cut from the 2H crystal, as r²SCAN+rVV10 relaxes that. Its edges are the free sheet's in HSE06, each moved as spin–orbit coupling moves r²SCAN's. The code is our DFT code, but for the crystal, the spin–orbit shifts and the glass's ε∞, which are VASP's.", "check_against_measurements": {"summary": "This method failed its check, against 20 barriers for holes by photoemission on MoS₂ and WS₂ of one or more layers. A change of insulator was 1.31 eV off (root mean square), where 0.5 was allowed and predicting no change gives 1.28. The values were 1.0 eV off, and the worst, one each of TiO₂ and ZnO, 2.5 eV. Three changes of channel on silica were 0.95 eV off, against 0.57. Six conduction edges by internal photoemission were from 0.4 eV too low to 1.4 eV too high. These figures are from before hydrogen was tethered to the anions in the melt. The channel's gap, which the barrier for electrons subtracts, is unchecked, as are the density, the permittivity and the bonds.", "properties": {}}, "caveats": ["The barriers rest on the dipoles of the film's faces, which the potential and the assumed amount of hydrogen set, and the standard errors leave that out. The potential feels no long-range field, and nothing keeps a film unpolarised. So a stack's barriers are for the film's middle, between faces whose own can differ by 2 eV. An insulator that is grown on a sheet may meet it quite differently, and its screening of the sheet's gap isn't included.", "A stack has a gap if r²SCAN gives it over 0.3 eV at its one k-point. The others are averaged in, and the mean is unsound if they are the majority.", "By our own rule, a cell is partly crystallised if its cations' strongest Bragg peak is over half a perfect crystal's. Glassy ones have 0.15 to 0.4 of it, and some lie between.", "The hybrid's gaps of these glasses can miss those of real films by about 2 eV either way. Silica's is 9.9 eV against a measured 8.9 (Afanas'ev and Stesmans, 2000).", "The quick quench leaves defects in some films, such as molecules of water, or silicon with under four anions."], "this_stack": {"electron_barrier_ev": 3.69, "hole_barrier_ev": 0.626, "r2scan_gap_at_one_k_point_ev": 1.634}, "mean_of_all_stacks": {"electron_barrier_ev": 3.421, "hole_barrier_ev": 0.895, "percent_with_a_gap": 100.0}, "partly_crystallised": false, "strongest_bragg_peak_of_the_cations": 0.267, "closest_pair_across_without_hydrogen": {"atoms": "S–O", "angstrom": 2.76}, "hydrogens_on_no_anion": 0, "oxygens_with_two_or_more_hydrogens": 0, "quench_ps": 16.2, "structure_from_learned_potential": {"lattice_angstrom": [[10.97, 0.0, 0.0], [-5.485, 9.5, 0.0], [0.0, 0.0, 25.704]], "sites_fractional": [["W", 0.1506, 0.6755, 0.0553], ["S", 0.8169, 0.3426, 0.9952], ["S", 0.8173, 0.342, 0.1165], ["W", 0.318, 0.0088, 0.0553], ["S", 0.9828, 0.6764, 0.9951], ["S", 0.9847, 0.6752, 0.1168], ["W", 0.1502, 0.175, 0.0554], ["S", 0.8177, 0.8425, 0.998], ["S", 0.8176, 0.8428, 0.1175], ["W", 0.3174, 0.5086, 0.0552], ["S", 0.9828, 0.1743, 0.9946], ["S", 0.9847, 0.1762, 0.1168], ["W", 0.4835, 0.841, 0.0552], ["S", 0.1494, 0.5082, 0.9953], ["S", 0.1511, 0.5089, 0.1161], ["W", 0.4833, 0.3411, 0.0555], ["S", 0.1502, 0.0076, 0.9954], ["S", 0.1524, 0.0101, 0.1167], ["W", 0.6494, 0.6748, 0.0571], ["S", 0.3171, 0.3417, 0.994], ["S", 0.3171, 0.3424, 0.1159], ["W", 0.8181, 0.0103, 0.0565], ["S", 0.4852, 0.6749, 0.9948], ["S", 0.4824, 0.6751, 0.1166], ["W", 0.6502, 0.1761, 0.0558], ["S", 0.3181, 0.8415, 0.9938], ["S", 0.3176, 0.842, 0.1155], ["W", 0.8177, 0.5091, 0.0562], ["S", 0.4848, 0.1755, 0.9946], ["S", 0.4838, 0.1754, 0.1164], ["W", 0.9855, 0.8425, 0.0569], ["S", 0.6509, 0.5096, 0.996], ["S", 0.65, 0.5078, 0.1168], ["W", 0.9836, 0.3413, 0.0557], ["S", 0.6514, 0.0101, 0.9959], ["S", 0.6491, 0.0077, 0.1161], ["O", 0.0676, 0.7186, 0.6869], ["La", 0.8437, 0.0637, 0.8311], ["O", 0.1983, 0.0294, 0.4756], ["La", 0.5481, 0.9881, 0.287], ["O", 0.1655, 0.8969, 0.33], ["La", 0.4954, 0.1419, 0.7984], ["O", 0.8973, 0.4802, 0.7076], ["O", 0.92, 0.085, 0.3716], ["O", 0.3875, 0.7971, 0.3496], ["O", 0.9046, 0.9818, 0.5916], ["B", 0.5144, 0.411, 0.4474], ["O", 0.9502, 0.865, 0.4063], ["O", 0.8831, 0.5467, 0.3117], ["La", 0.1051, 0.9739, 0.8068], ["O", 0.1348, 0.6024, 0.4838], ["La", 0.9965, 0.9595, 0.3145], ["La", 0.273, 0.9562, 0.6811], ["La", 0.3253, 0.5609, 0.7019], ["La", 0.6106, 0.9452, 0.7103], ["O", 0.3306, 0.768, 0.576], ["O", 0.2059, 0.2469, 0.4094], ["O", 0.4781, 0.504, 0.4239], ["O", 0.6611, 0.8706, 0.8909], ["B", 0.2845, 0.2772, 0.7357], ["O", 0.3839, 0.7962, 0.6663], ["O", 0.613, 0.2432, 0.5756], ["B", 0.5873, 0.5458, 0.6261], ["La", 0.6369, 0.3149, 0.6745], ["La", 0.1546, 0.1747, 0.6157], ["La", 0.6392, 0.6063, 0.7608], ["La", 0.503, 0.611, 0.341], ["La", 0.9245, 0.7697, 0.6283], ["O", 0.7635, 0.1652, 0.3428], ["O", 0.7722, 0.8092, 0.6949], ["La", 0.7804, 0.497, 0.5224], ["O", 0.1041, 0.5796, 0.3933], ["B", 0.2291, 0.2824, 0.3562], ["O", 0.9942, 0.2932, 0.4626], ["O", 0.8238, 0.7945, 0.8092], ["O", 0.9699, 0.9419, 0.8888], ["O", 0.5027, 0.0895, 0.7112], ["O", 0.863, 0.0311, 0.7371], ["O", 0.5086, 0.1434, 0.3332], ["O", 0.0634, 0.7246, 0.8124], ["O", 0.4501, 0.7247, 0.4254], ["B", 0.2698, 0.1347, 0.5118], ["La", 0.2334, 0.4703, 0.4376], ["B", 0.4724, 0.1994, 0.5769], ["B", 0.9106, 0.7394, 0.4295], ["O", 0.3518, 0.8809, 0.4326], ["La", 0.5961, 0.6886, 0.4896], ["O", 0.215, 0.2154, 0.5265], ["O", 0.8138, 0.7674, 0.5434], ["O", 0.2921, 0.4548, 0.6112], ["O", 0.7016, 0.5316, 0.6157], ["B", 0.8871, 0.9296, 0.713], ["O", 0.6408, 0.8226, 0.2956], ["O", 0.9955, 0.6391, 0.5694], ["O", 0.0892, 0.1807, 0.8219], ["B", 0.4295, 0.825, 0.6143], ["O", 0.5067, 0.718, 0.7542], ["O", 0.5702, 0.9131, 0.6071], ["La", 0.143, 0.6966, 0.3106], ["B", 0.1841, 0.7498, 0.7865], ["La", 0.3259, 0.0736, 0.387], ["O", 0.5316, 0.5878, 0.5843], ["O", 0.7731, 0.493, 0.8802], ["O", 0.5974, 0.9888, 0.8028], ["B", 0.8023, 0.6098, 0.3025], ["B", 0.8629, 0.1308, 0.3347], ["La", 0.0004, 0.0774, 0.4542], ["O", 0.2199, 0.181, 0.3241], ["O", 0.8757, 0.2734, 0.7953], ["O", 0.3491, 0.5405, 0.5248], ["O", 0.7787, 0.6452, 0.4439], ["La", 0.4426, 0.7418, 0.8371], ["B", 0.9014, 0.3363, 0.477], ["O", 0.1915, 0.2885, 0.7017], ["O", 0.0018, 0.2653, 0.6138], ["La", 0.771, 0.1273, 0.5801], ["O", 0.6642, 0.5385, 0.3207], ["O", 0.7533, 0.1787, 0.6671], ["O", 0.4103, 0.2073, 0.6221], ["O", 0.0193, 0.7101, 0.4458], ["O", 0.2999, 0.1616, 0.7377], ["O", 0.7838, 0.9536, 0.5114], ["B", 0.835, 0.9004, 0.5496], ["O", 0.8278, 0.3766, 0.4463], ["O", 0.3263, 0.8021, 0.2455], ["O", 0.6527, 0.3829, 0.7669], ["O", 0.7155, 0.1298, 0.2282], ["O", 0.107, 0.5258, 0.6681], ["O", 0.2611, 0.531, 0.8798], ["La", 0.8888, 0.4818, 0.8035], ["B", 0.0806, 0.6251, 0.4387], ["O", 0.5378, 0.59, 0.846], ["O", 0.9071, 0.1238, 0.2836], ["La", 0.7099, 0.3459, 0.3626], ["O", 0.5545, 0.4433, 0.4984], ["La", 0.9631, 0.28, 0.7084], ["B", 0.3961, 0.806, 0.4039], ["O", 0.5296, 0.5206, 0.674], ["O", 0.8851, 0.3463, 0.5309], ["B", 0.0267, 0.5808, 0.6877], ["O", 0.0219, 0.9568, 0.7041], ["O", 0.2134, 0.6445, 0.776], ["O", 0.2678, 0.4209, 0.3441], ["O", 0.3232, 0.1394, 0.8492], ["O", 0.2781, 0.8918, 0.7751], ["O", 0.1534, 0.9424, 0.601], ["O", 0.8606, 0.7396, 0.28], ["O", 0.3646, 0.3972, 0.7658], ["La", 0.2044, 0.8395, 0.5234], ["La", 0.7568, 0.7094, 0.8897], ["La", 0.1102, 0.4999, 0.5739], ["O", 0.5152, 0.3059, 0.4201], ["La", 0.3037, 0.3409, 0.855], ["O", 0.3885, 0.1352, 0.5325], ["B", 0.3871, 0.5218, 0.5731], ["H", 0.738, 0.1789, 0.1957], ["H", 0.3157, 0.8007, 0.2082], ["H", 0.7048, 0.8112, 0.2729], ["H", 0.8466, 0.1381, 0.2571], ["H", 0.0273, 0.992, 0.9182], ["H", 0.652, 0.9101, 0.9233], ["H", 0.1914, 0.5249, 0.904], ["H", 0.7602, 0.4406, 0.9118]]}, "structure_after_r2scan": {"lattice_angstrom": [[10.97, 0.0, 0.0], [-5.485, 9.5, 0.0], [0.0, 0.0, 25.704]], "sites_fractional": [["W", 0.1051, 0.657, 0.0628], ["S", 0.7724, 0.3238, 0.0026], ["S", 0.7725, 0.3247, 0.1242], ["W", 0.2732, 0.9916, 0.0633], ["S", 0.939, 0.659, 0.0022], ["S", 0.9397, 0.6569, 0.1248], ["W", 0.1054, 0.1575, 0.0635], ["S", 0.7737, 0.825, 0.004], ["S", 0.7722, 0.8244, 0.1254], ["W", 0.2725, 0.491, 0.0627], ["S", 0.9384, 0.1571, 0.0024], ["S", 0.9388, 0.1578, 0.125], ["W", 0.4389, 0.8232, 0.0624], ["S", 0.1051, 0.4902, 0.0018], ["S", 0.1066, 0.4915, 0.1241], ["W", 0.4393, 0.3239, 0.0632], ["S", 0.1062, 0.9909, 0.003], ["S", 0.1071, 0.992, 0.125], ["W", 0.6053, 0.6574, 0.0639], ["S", 0.2722, 0.3234, 0.0019], ["S", 0.2727, 0.3248, 0.1241], ["W", 0.772, 0.9915, 0.0641], ["S", 0.44, 0.6569, 0.0016], ["S", 0.4381, 0.6572, 0.1243], ["W", 0.6053, 0.157, 0.0637], ["S", 0.2721, 0.8244, 0.0017], ["S", 0.2721, 0.8235, 0.1234], ["W", 0.773, 0.4917, 0.0633], ["S", 0.4395, 0.1574, 0.0022], ["S", 0.4393, 0.1578, 0.1248], ["W", 0.9402, 0.8246, 0.0644], ["S", 0.6061, 0.4914, 0.0023], ["S", 0.6058, 0.4905, 0.1245], ["W", 0.9395, 0.3242, 0.0635], ["S", 0.6062, 0.9918, 0.0025], ["S", 0.6033, 0.9887, 0.1244], ["O", 0.0704, 0.7197, 0.6889], ["La", 0.8506, 0.091, 0.8325], ["O", 0.2075, 0.0353, 0.4717], ["La", 0.5753, 0.9943, 0.2868], ["O", 0.188, 0.9046, 0.3222], ["La", 0.5023, 0.1465, 0.7959], ["O", 0.8994, 0.479, 0.7042], ["O", 0.9439, 0.1021, 0.3633], ["O", 0.4094, 0.8127, 0.3491], ["O", 0.9169, 0.9853, 0.5883], ["B", 0.53, 0.4182, 0.4442], ["O", 0.9742, 0.8771, 0.3989], ["O", 0.9055, 0.5598, 0.3042], ["La", 0.1135, 0.9755, 0.807], ["O", 0.1422, 0.6079, 0.4818], ["La", 0.0192, 0.9681, 0.3087], ["La", 0.2803, 0.9565, 0.6799], ["La", 0.3331, 0.5651, 0.6991], ["La", 0.6219, 0.9481, 0.708], ["O", 0.344, 0.7802, 0.574], ["O", 0.2217, 0.2585, 0.4065], ["O", 0.4899, 0.5105, 0.4227], ["O", 0.6672, 0.8712, 0.8919], ["B", 0.2886, 0.2788, 0.7346], ["O", 0.3953, 0.8009, 0.6645], ["O", 0.6111, 0.2229, 0.5769], ["B", 0.5968, 0.5443, 0.6218], ["La", 0.6441, 0.3149, 0.6704], ["La", 0.1638, 0.1777, 0.6135], ["La", 0.6366, 0.5967, 0.7568], ["La", 0.5277, 0.62, 0.34], ["La", 0.9316, 0.7739, 0.6273], ["O", 0.7992, 0.1929, 0.3304], ["O", 0.7807, 0.8146, 0.6955], ["La", 0.8059, 0.5204, 0.5158], ["O", 0.1207, 0.5938, 0.3906], ["B", 0.2496, 0.2934, 0.3535], ["O", 0.0073, 0.3006, 0.4626], ["O", 0.8368, 0.7244, 0.8078], ["O", 0.9616, 0.934, 0.8853], ["O", 0.5117, 0.0927, 0.7092], ["O", 0.8731, 0.0297, 0.7433], ["O", 0.5336, 0.1475, 0.3313], ["O", 0.0955, 0.7345, 0.8227], ["O", 0.4627, 0.7319, 0.4248], ["B", 0.2763, 0.1381, 0.509], ["La", 0.247, 0.4794, 0.435], ["B", 0.4747, 0.1934, 0.576], ["B", 0.9245, 0.7514, 0.4235], ["O", 0.3642, 0.8884, 0.432], ["La", 0.6054, 0.6941, 0.4885], ["O", 0.2201, 0.2176, 0.5241], ["O", 0.8303, 0.7718, 0.5397], ["O", 0.3014, 0.4619, 0.6095], ["O", 0.7128, 0.5329, 0.6109], ["B", 0.8963, 0.9322, 0.7148], ["O", 0.6739, 0.8359, 0.2963], ["O", 0.0095, 0.647, 0.5692], ["O", 0.0946, 0.1842, 0.8271], ["B", 0.4432, 0.8299, 0.6124], ["O", 0.5157, 0.7224, 0.7524], ["O", 0.5853, 0.9088, 0.6056], ["La", 0.1672, 0.7019, 0.3075], ["B", 0.2037, 0.7589, 0.7897], ["La", 0.3446, 0.0799, 0.3838], ["O", 0.5408, 0.5884, 0.5809], ["O", 0.7879, 0.4891, 0.885], ["O", 0.6078, 0.9963, 0.8028], ["B", 0.8217, 0.6198, 0.2957], ["B", 0.8936, 0.15, 0.3249], ["La", 0.0143, 0.0873, 0.4484], ["O", 0.2406, 0.1901, 0.3219], ["O", 0.8901, 0.2961, 0.7959], ["O", 0.357, 0.5446, 0.5225], ["O", 0.7889, 0.6631, 0.4362], ["La", 0.4537, 0.7472, 0.8343], ["B", 0.9132, 0.3438, 0.475], ["O", 0.1967, 0.29, 0.7002], ["O", 0.0093, 0.2696, 0.6118], ["La", 0.7808, 0.1286, 0.5772], ["O", 0.6839, 0.5451, 0.3153], ["O", 0.7629, 0.1759, 0.6657], ["O", 0.4137, 0.2091, 0.6204], ["O", 0.0236, 0.7125, 0.4441], ["O", 0.3042, 0.1636, 0.7385], ["O", 0.8004, 0.9581, 0.507], ["B", 0.8512, 0.9055, 0.5454], ["O", 0.8456, 0.387, 0.442], ["O", 0.362, 0.795, 0.2444], ["O", 0.6535, 0.3836, 0.7647], ["O", 0.7245, 0.1311, 0.2155], ["O", 0.114, 0.5301, 0.6674], ["O", 0.2742, 0.5383, 0.884], ["La", 0.8949, 0.509, 0.8002], ["B", 0.0922, 0.6342, 0.4364], ["O", 0.5439, 0.5901, 0.8458], ["O", 0.937, 0.1364, 0.2739], ["La", 0.7299, 0.3578, 0.3589], ["O", 0.5737, 0.4498, 0.4949], ["La", 0.9701, 0.2846, 0.7066], ["B", 0.4118, 0.8159, 0.4036], ["O", 0.5382, 0.5153, 0.6698], ["O", 0.8896, 0.3522, 0.5283], ["B", 0.0305, 0.582, 0.6862], ["O", 0.0305, 0.959, 0.7053], ["O", 0.2326, 0.6549, 0.776], ["O", 0.291, 0.4322, 0.3403], ["O", 0.3286, 0.1413, 0.8501], ["O", 0.2882, 0.8996, 0.774], ["O", 0.1611, 0.9448, 0.6009], ["O", 0.8722, 0.7481, 0.2723], ["O", 0.3676, 0.4007, 0.7645], ["La", 0.215, 0.8471, 0.522], ["La", 0.7581, 0.6983, 0.8879], ["La", 0.117, 0.503, 0.5718], ["O", 0.531, 0.3156, 0.415], ["La", 0.3126, 0.3455, 0.8537], ["O", 0.393, 0.136, 0.5305], ["B", 0.3958, 0.5261, 0.5708], ["H", 0.7576, 0.2311, 0.2182], ["H", 0.3555, 0.7809, 0.2074], ["H", 0.7354, 0.8109, 0.277], ["H", 0.8761, 0.1439, 0.2472], ["H", 0.0187, 0.0019, 0.9112], ["H", 0.6609, 0.9094, 0.9249], ["H", 0.1821, 0.5285, 0.8851], ["H", 0.7781, 0.4289, 0.9137]]}, "definitions": "The barrier for holes is the channel's valence edge less the insulator's, and that for electrons is the insulator's conduction edge less the channel's. By our own rule, the glass's valence edge passes over one filled level for every 20 anions, which in oxides usually puts it 0.2 to 0.7 eV under the highest, and with nitrogen can put it further. Its conduction edge passes over up to as many empty levels that are spread over fewer than ten atoms.", "run_times": ["r²SCAN and HSE06 on the channel in our DFT code, 2 runs (3 to 12 atoms): 22 to 28 s each on 16 vCPUs (AMD EPYC, Intel Xeon).", "melt, quench and vibrations of the glass with PET-MAD, 6 runs (100 atoms): 2,052 to 2,520 s each on 4 vCPUs (AMD EPYC).", "r²SCAN relaxation of the glass in our DFT code, 6 runs (100 atoms): 241 to 827 s each on 16 vCPUs (AMD EPYC).", "levels of the glass in our DFT code, once with HSE06 and twice with dielectric-dependent PBE0, 6 runs (100 atoms): 228 to 467 s each on 16 vCPUs (AMD EPYC).", "melt and quench of the film with PET-MAD, 16 runs (127 atoms): 1,413 to 3,578 s each on 4 vCPUs (AMD EPYC).", "relaxation of the sheet on the film with PET-MAD and D3, 16 runs (163 atoms): 256 to 746 s each on 4 vCPUs (AMD EPYC, Intel Xeon).", "r²SCAN+rVV10 relaxation of the stack in our DFT code, 16 runs (163 atoms): 65 to 200 s each on 16 vCPUs (AMD EPYC)."]}